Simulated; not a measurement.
{"formula": "C14H14N12O6Zn", "space_group": "P-1", "property": "point defect", "of": {"defect": "H vacancy", "site": ["H", "2i", 0.0993, 0.5625, 0.2908]}, "method": {"name": "HSE06 supercell at one k-point, with the atoms held where r²SCAN+rVV10 left them after a search in PBEsol, and corrected for its size", "program": "VASP 6.6.1, with our DFT code for the band gap and the permittivities, and pydefect 0.10.1 for the correction"}, "notes": ["The remaining notes are on the crystal's structure and ground state.", "The gap in r²SCAN+rVV10 is typically 20 to 30% too narrow, by our tests."], "caution": "Some of these results are doubtful; see the notes after them.", "values": {"host_band_gap_eV": 4.14, "stable_charges": [1, 0, -1], "transition_levels": [{"charges": "+1/0", "above_valence_band_eV": 0.51, "below_conduction_band_eV": 3.64}, {"charges": "0/-1", "above_valence_band_eV": 3.17, "below_conduction_band_eV": 0.97}]}, "structure": {"cell": {"a": 7.336, "b": 7.934, "c": 8.598, "alpha": 90.79, "beta": 95.72, "gamma": 115.65}, "sites": [["Zn", "1a", 0, 0, 0], ["C", "2i", 0.1553, 0.2563, 0.4936], ["C", "2i", 0.1636, 0.8841, 0.7275], ["C", "2i", 0.1699, 0.7959, 0.5887], ["C", "2i", 0.1616, 0.164, 0.3561], ["C", "2i", 0.1993, 0.5989, 0.1982], ["C", "2i", 0.2153, 0.7873, 0.1438], ["C", "2i", 0.3308, 0.3354, 0.6133], ["O", "2i", 0.0553, 0.7741, 0.0635], ["O", "2i", 0.3107, 0.1684, 0.0032], ["O", "2i", 0.3739, 0.9328, 0.1838], ["N", "2i", 0.0106, 0.723, 0.4793], ["N", "2i", 0.0029, 0.0973, 0.245], ["N", "2i", 0.3517, 0.4566, 0.7333], ["N", "2i", 0.3931, 0.6037, 0.2583], ["N", "2i", 0.4735, 0.5074, 0.1868], ["N", "2i", 0.491, 0.2967, 0.6158], ["H", "2i", 0.0993, 0.5625, 0.2908], ["H", "2i", 0.1335, 0.4911, 0.1021], ["H", "2i", 0.2944, 0.9428, 0.8153], ["H", "2i", 0.2948, 0.1446, 0.3349], ["H", "2i", 0.3067, 0.7837, 0.5658], ["H", "2i", 0.359, 0.2957, 1.0497], ["H", "2i", 0.3649, 0.1005, 0.0764]], "relaxed_in": "r²SCAN+rVV10", "starting_structure": "a measured one from the Crystallography Open Database"}, "ground_state": {"method": "r²SCAN+rVV10", "program": "our DFT code", "energy_above_hull_meV_per_atom": 254, "magnetic_order": "none"}, "notes_on_the_results": {"notes": ["Charges from +3 to −1 were calculated, in a supercell of 141 atoms whose images lie 11.2 Å apart. There, at one mean-value k-point, away from Γ, VASP relaxed ten defect structures with PBEsol, and then, with r²SCAN+rVV10, the best at each charge that the defect held. A relaxation stops, often at its first step in the second functional, once it is predicted to gain under 4 meV more in the first or 8 meV in the second, and that gain is counted. One that runs out of steps may have up to 50 meV left. The size correction (after Kumagai and Oba) uses a static permittivity of 3.0 to 4.7 by axis. Of three sites it is on the one that is lowest at a charge of +1, by 0.37 and 0.97 eV in PBEsol. Its other charges were started only there, and on another site its levels may differ. Of the seven sites that H has, only three were calculated.", "VASP then ran HSE06 on three of the defect's structures and on the perfect cell, with the atoms held. Those are the states that were stable in r²SCAN or might become so, and the hybrid hasn't tested any other charge. The valence-band top is the perfect cell's highest level, moved by r²SCAN's step from its k-point to the true top, and the gap of 4.1 eV is HSE06's by our DFT code.", "As the Fermi level rises through the gap, the defect's charge goes from +1 to 0, then −1. (+1/0) lies 0.51 eV above the valence-band top and 3.64 eV below the conduction-band bottom. (0/−1) lies 3.17 eV above the valence-band top and 0.97 eV below the conduction-band bottom.", "Counting from the valence-band top, the study from r²SCAN+rVV10's energies, in the same gap, has (+1/0) at 0.52 eV; (0/−1) at 3.03 eV.", "At a charge of +1, its nearest C (at first 1.09 Å away) moves about 0.85 Å outwards. At a charge of 0, with one unpaired electron and 48% of the atoms' spin on one C, its nearest C (at first 1.09 Å away) moves about 0.55 Å outwards. At a charge of −1, its nearest C (at first 1.09 Å away) moves about 0.5 Å outwards.", "At a charge of +1, HSE06 leaves a force of 1.0 eV/Å, net of any in the perfect cell, on an atom, so that state might gain up to some tenths of an eV by relaxing.", "In the study in r²SCAN, the last hole at a charge of +1 is bound hardly more deeply, if at all, than one that traps itself in the perfect crystal, which gains 0.51 eV with its self-interaction avoided. So it may belong or pass to the host, and that charge may not be stable. HSE06 often makes so wide a gap too narrow, by a few tenths of an eV or, in the widest, by over 2 eV, so levels may lie further from one edge or both than is given, and one just inside the true gap may be missed.", "The remaining notes are on the crystal's structure and ground state.", "Its volume ends 7% smaller than in the measured structure from which it began. The calculation leaves out thermal and zero-point expansion."], "on_the_method": {"known_error": "This sort of defect wasn't checked systematically, but donors' levels deeper than 0.1 eV were 0.3 eV from measured ones on average, and anion vacancies' 0.5 eV."}}, "run_times": {"this_property": ["Our DFT code, r²SCAN single point, 2 runs (47 atoms): 8 s (3×3×3 k-mesh) and 25 s (100 k-points) on 16 vCPUs (AMD EPYC).", "Our DFT code, r²SCAN single point with band energies, 3 runs (47 atoms, 3×3×3 k-mesh): from 10 s (bands at 15 k-points) to 32 s (bands at 108 k-points) on 16 vCPUs (AMD EPYC), summing to 63 s.", "Our DFT code, HSE06 single point with band energies (47 atoms, 18 k-points, bands at 4 k-points): 4.7 min on 16 vCPUs (Intel Xeon).", "Our DFT code, r²SCAN single point with band energies (47 atoms, 48 k-points, bands at 4 k-points): 6 s on 16 vCPUs (AMD EPYC).", "Our DFT code, r²SCAN DFPT Γ-point phonons, permittivity and Born charges with their ground state (47 atoms, 3×3×3 k-mesh, further k-points of its own for the field's response): 2.8 min on 16 vCPUs (Intel Xeon).", "pydefect, finite-size charge corrections, 11 runs: 2 to 4 s each on 4 vCPUs, summing to 27 s.", "Its runs, timed or not, include those on the perfect crystal, and the semilocal search for the defect's structures."]}}